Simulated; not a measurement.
{"formula": "Fe2Ni4Al27", "space_group": "P1", "property": "Bader charges", "method": {"name": "r²SCAN, with Bader's analysis of the density", "program": "our DFT code", "known_error": "In our tests on over 100 crystals, our DFT code's and VASP's mean charges of an element differed by 0.01 e in the median, and by about 0.3 e at most, in perchlorates, where our DFT code's match a calculation with all the electrons."}, "notes": ["Sites are numbered by element in the order of the structure's list, and are given only where an element's atoms differ by 0.05 e or more.", "A Bader charge is not an oxidation state: in a salt it's usually smaller, and in an alloy it also counts how the atoms share the space.", "Our own script averages the atoms' charges, and gives any maximum of the density on a bond between two like atoms of a non-metal or metalloid to those atoms.", "Electrons between the atoms, as in an electride, count as an atom's unless the density has a maximum there.", "The remaining notes are on the crystal's structure and ground state.", "r²SCAN puts the magnetic metals Cr, Fe and Co too low in energy beside many of their compounds, so one that has been made can seem unstable, most of all where that element is among its competing phases."], "values": {"mean_charges_e": {"Fe": -5.35, "Ni": -4.34, "Al": 1.04}, "charges_of_unlike_sites_e": {"Ni1": -4.35, "Ni2": -4.37, "Ni3": -4.34, "Ni4": -4.34, "Ni5": -4.33, "Ni6": -4.36, "Ni7": -4.32, "Ni8": -4.34, "Al1": 0.92, "Al2": 0.94, "Al3": 0.92, "Al4": 0.75, "Al5": 0.76, "Al6": 0.87, "Al7": 1.11, "Al8": 1.11, "Al9": 1.01, "Al10": 1.02, "Al11": 1.03, "Al12": 1.25, "Al13": 1.12, "Al14": 1.11, "Al15": 1.24, "Al16": 1.0, "Al17": 1.02, "Al18": 1.01, "Al19": 0.91, "Al20": 0.93, "Al21": 0.94, "Al22": 0.8, "Al23": 0.82, "Al24": 0.9, "Al25": 0.98, "Al26": 0.97, "Al27": 0.83, "Al28": 0.83, "Al29": 0.89, "Al30": 0.87, "Al31": 0.96, "Al32": 0.97, "Al33": 0.96, "Al34": 1.13, "Al35": 1.13, "Al36": 1.27, "Al37": 1.44, "Al38": 1.44, "Al39": 1.45, "Al40": 1.44, "Al41": 1.31, "Al42": 1.28, "Al43": 1.28, "Al44": 0.97, "Al45": 1.13, "Al46": 0.98, "Al47": 1.13, "Al48": 0.94, "Al49": 1.05, "Al50": 1.05, "Al51": 1.02, "Al52": 1.0, "Al53": 0.96, "Al54": 0.98}, "mean_basin_volumes_Å3": {"Fe": 33.6, "Ni": 30.1, "Al": 11.2}}, "structure": {"cell": {"a": 6.173, "b": 6.24, "c": 25.546, "alpha": 90.09, "beta": 95.43, "gamma": 90.01}, "sites": [["Fe", "1a", 0, 0, 0], ["Fe", "1a", 0.0008, 0.9989, 0.3339], ["Fe", "1a", 0.002, 0.0007, 0.6668], ["Fe", "1a", 0.4732, 0.4989, 0.2776], ["Ni", "1a", 0.0037, 0.2596, 0.8332], ["Ni", "1a", 0.0061, 0.2605, 0.5002], ["Ni", "1a", 0.4702, 0.5019, 0.9445], ["Ni", "1a", 0.4735, 0.5028, 0.611], ["Ni", "1a", 0.4736, 0.7638, 0.4448], ["Ni", "1a", 0.4735, 0.7617, 0.1112], ["Ni", "1a", 0.4741, 0.7633, 0.7777], ["Ni", "1a", 0.9998, 0.2617, 0.1662], ["Al", "1a", 0.1224, 0.6876, 0.3865], ["Al", "1a", 0.1256, 0.6885, 0.0534], ["Al", "1a", 0.1273, 0.6882, 0.7195], ["Al", "1a", 0.1277, 0.578, 0.8873], ["Al", "1a", 0.13, 0.5788, 0.5537], ["Al", "1a", 0.1319, 0.5745, 0.2223], ["Al", "1a", 0.1351, 0.3466, 0.9772], ["Al", "1a", 0.1377, 0.3467, 0.6436], ["Al", "1a", 0.1381, 0.9081, 0.478], ["Al", "1a", 0.1392, 0.907, 0.8116], ["Al", "1a", 0.1424, 0.9123, 0.1454], ["Al", "1a", 0.1453, 0.3419, 0.3101], ["Al", "1a", 0.327, 0.8542, 0.9666], ["Al", "1a", 0.3288, 0.8551, 0.6331], ["Al", "1a", 0.329, 0.8432, 0.301], ["Al", "1a", 0.332, 0.413, 0.7994], ["Al", "1a", 0.3333, 0.4127, 0.1337], ["Al", "1a", 0.3326, 0.4137, 0.4652], ["Al", "1a", 0.3408, 0.0745, 0.3892], ["Al", "1a", 0.3416, 0.0773, 0.0561], ["Al", "1a", 0.342, 0.0787, 0.7227], ["Al", "1a", 0.3499, 0.1844, 0.8903], ["Al", "1a", 0.3526, 0.1859, 0.5564], ["Al", "1a", 0.3515, 0.1872, 0.2244], ["Al", "1a", 0.5207, 0.7704, 0.2096], ["Al", "1a", 0.5237, 0.4959, 0.373], ["Al", "1a", 0.5236, 0.4921, 0.0413], ["Al", "1a", 0.5258, 0.4921, 0.7077], ["Al", "1a", 0.5273, 0.7737, 0.5414], ["Al", "1a", 0.5259, 0.7727, 0.875], ["Al", "1a", 0.6454, 0.0921, 0.1468], ["Al", "1a", 0.6466, 0.0966, 0.8123], ["Al", "1a", 0.6483, 0.0976, 0.4786], ["Al", "1a", 0.6529, 0.1669, 0.6447], ["Al", "1a", 0.6513, 0.1663, 0.9785], ["Al", "1a", 0.6534, 0.173, 0.3114], ["Al", "1a", 0.7311, 0.8893, 0.3872], ["Al", "1a", 0.737, 0.8852, 0.7216], ["Al", "1a", 0.7384, 0.8849, 0.0558], ["Al", "1a", 0.7401, 0.3892, 0.2232], ["Al", "1a", 0.7412, 0.3883, 0.5554], ["Al", "1a", 0.7401, 0.3872, 0.8894], ["Al", "1a", 0.8206, 0.6737, 0.2993], ["Al", "1a", 0.8259, 0.5897, 0.4638], ["Al", "1a", 0.8262, 0.6736, 0.9663], ["Al", "1a", 0.8275, 0.5905, 0.7981], ["Al", "1a", 0.8287, 0.675, 0.6323], ["Al", "1a", 0.8302, 0.594, 0.1321], ["Al", "1a", 0.9456, 0.9964, 0.9045], ["Al", "1a", 0.9486, 0.9977, 0.5711], ["Al", "1a", 0.9498, 0.269, 0.0687], ["Al", "1a", 0.951, 0.2691, 0.7352], ["Al", "1a", 0.9505, 0.9958, 0.2381], ["Al", "1a", 0.9539, 0.2697, 0.4017]], "relaxed_in": "r²SCAN", "starting_structure": "a calculated one from the Materials Project"}, "ground_state": {"method": "r²SCAN", "program": "our DFT code", "energy_above_hull_meV_per_atom": 2, "magnetic_order": "none"}, "run_times": {"this_property": ["Our DFT code, r²SCAN single point with Bader charges (66 atoms, 96 k-points): 7.8 min on 16 vCPUs (Intel Xeon)."]}}